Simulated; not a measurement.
{"formula": "CaNi2Ir3", "space_group": "P6/mmm", "property": "electric field gradients and quadrupole couplings", "method": {"name": "r²SCAN", "program": "our DFT code", "known_error": "These runs use's own PAW data, which differ from the ground state's."}, "notes": ["The gradients are for atoms at rest. Vzz is the tensor's principal value of largest size. A coupling is the size of eQVzz/h, for the isotope's tabulated quadrupole moment Q (Stone, IAEA, INDC(NDS)-0833, 2021).", "Spin–orbit coupling is left out, which can move the gradients at and beside Ir. In our tests it moved some heavy elements' by next to nothing, and Bi's in Bi₂Se₃ by over half."], "caution": "Some of these results are doubtful; see the notes after them.", "values": {"sites": {"Ca": {"Vzz_1e21_V_per_m2": 0.97, "asymmetry": 0.0, "isotope": "43Ca", "quadrupole_coupling_size_MHz": 0.957, "highest_NQR_line_MHz": 0.205}, "Ni": {"Vzz_1e21_V_per_m2": -0.8, "asymmetry": 0.0, "isotope": "61Ni", "quadrupole_coupling_size_MHz": 3.14, "highest_NQR_line_MHz": 1.57}, "Ir": {"Vzz_1e21_V_per_m2": -17.1, "asymmetry": 0.15, "Vzz_axis": "at right angles to c", "isotope": "191Ir", "quadrupole_coupling_size_MHz": 338, "highest_NQR_line_MHz": 170}}}, "structure": {"cell": {"a": 5.199, "c": 4.021}, "sites": [["Ca", "1a", 0, 0, 0], ["Ni", "2c", "1/3", "2/3", 0], ["Ir", "3g", 0.5, 0, 0.5]], "relaxed_in": "r²SCAN", "starting_structure": "a calculated one from the Alexandria database"}, "ground_state": {"method": "r²SCAN", "program": "our DFT code", "energy_above_hull_meV_per_atom": 71, "magnetic_order": "none"}, "notes_on_the_results": {"notes": ["By Löwdin's projections in our DFT code, Ir's d orbitals hold 7.98 electrons, and dxy + dx²−y² − (dxz + dyz)/2 − dz² is +0.28, with z along the axis of Vzz. These counts move charge from anions to cations, so they compare only between sites with like neighbours, and to about 0.03 electron. A positive imbalance makes Vzz more positive, but uneven p orbitals, which aren't counted, often outweigh it.", "The gradient at Ir is less sure than the known error says.", "The gradient at Ni is less sure than the known error says. In our repeats of gradients over 0.3 × 10²¹ V/m² that passed our other checks, our DFT code's and VASP's sizes differed by over a quarter at 17 of 48 sites of Ni, against 4% of the sites of most other elements.", "At Ca and Ni, a coarser mesh of k-points may change the gradient by up to a quarter, or by 0.04 × 10²¹ V/m² where it is small."]}, "run_times": {"this_property": ["Our DFT code, r²SCAN single point with electric field gradients (6 atoms, 5,120 k-points): 61 s on 4 vCPUs (Intel Xeon).", "Our DFT code, r²SCAN single point with electric field gradients on a coarser k-mesh as a check (6 atoms, 2,304 k-points): 23 s on 4 vCPUs (Intel Xeon).", "Our DFT code, r²SCAN single point (6 atoms, 1,200 k-points): 10 s on 4 vCPUs (AMD EPYC).", "Together these used 6.3 vCPU-minutes."]}}